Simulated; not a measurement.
{"formula": "PdCu5Au6", "space_group": "Immm", "property": "Mössbauer parameters", "of": {"nucleus": "197Au"}, "method": {"name": "r²SCAN", "program": "dft", "known_error": "Those of linear gold(I) were 11 to 38% too small, and those of square-planar gold(III) up to 1.9 mm/s off, most of all where the measured one is near zero."}, "notes": ["Spin–orbit coupling is left out, which can move the gradients at and beside Au. In our tests it moved some heavy elements' by next to nothing, and Bi's in Bi₂Se₃ by over half."], "structure": {"cell": {"a": 4.056, "b": 7.277, "c": 12.054}, "sites": [["Pd", "2a", 0, 0, 0], ["Cu", "2d", 0.5, 0, 0.5], ["Cu", "4i", 0, 0, 0.3273], ["Cu", "4j", 0.5, 0, 0.1602], ["Au", "4h", 0, 0.2343, 0.5], ["Au", "8l", 0, 0.2601, 0.1689]], "relaxed_in": "r²SCAN", "starting_structure": "a calculated one from the Alexandria database"}, "values": {"sites": {"Au1": {"isomer_shift_mm_per_s": null, "quadrupole_splitting_mm_per_s": -0.57, "Vzz_1e21_V_per_m2": -5.24, "asymmetry": 0.33, "Vzz_axis": "along a"}, "Au2": {"isomer_shift_mm_per_s": null, "quadrupole_splitting_mm_per_s": 0.66, "Vzz_1e21_V_per_m2": 5.81, "asymmetry": 0.67, "Vzz_axis": "at 50° to its shortest bond (to Cu)"}}}, "ground_state": {"method": "r²SCAN", "program": "dft", "energy_above_hull_meV_per_atom": 6, "magnetic_order": "none"}, "notes_on_the_results": {"notes": ["The parameters are for atoms at rest. Velocities are for the γ ray of 77.3 keV. The splitting has the sign of eQVzz, for the ground level's tabulated quadrupole moment Q of +547 mb (Stone, IAEA, INDC(NDS)-0833, 2021). A site's number counts its element's sites in the structure's order.", "At Au1 the isomer shift comes out as +1.16 mm/s.", "At Au2 the isomer shift comes out as +1.32 mm/s.", "By Löwdin's projections in the DFT code, Au1's d orbitals hold 9.75 electrons, and dxy + dx²−y² − (dxz + dyz)/2 − dz² is +0.01, with z along the axis of Vzz; Au2's d orbitals hold 9.76 electrons, and dxy + dx²−y² − (dxz + dyz)/2 − dz² is −0.01, with z along the axis of Vzz. These counts move charge from anions to cations, so they compare only between sites with like neighbours, and to about 0.03 electron. A positive imbalance makes Vzz more positive, but uneven p orbitals, which aren't counted, often outweigh it.", "The isomer shift is against a source in Pt, from the density at the nucleus by a straight line that is fitted to the measured shifts of 12 sites. It misses those by nearly a fifth of their range, so the shift isn't given as a value."]}, "run_times": {"this_property": ["r²SCAN single point with electric field gradients (12 atoms, 1,080 k-points): 2.4 min on 4 vCPUs (Intel Xeon).", "r²SCAN single point with electric field gradients on a coarser k-mesh as a check (12 atoms, 480 k-points): 45 s on 4 vCPUs (Intel Xeon).", "r²SCAN single point (12 atoms, 540 k-points): 16 s on 16 vCPUs (AMD EPYC).", "Together these used 17 vCPU-minutes."]}}